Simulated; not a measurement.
{"formula": "BaSr2CaTe4", "space_group": "P2/m", "property": "phonon spectrum", "method": {"name": "harmonic phonons by finite displacements in r²SCAN+rVV10", "program": "The DFT code for the forces and phonopy 4.13 for the interpolation, with our own scripts for the force constants and sums", "known_error": "In our tests of r²SCAN on insulators without moments, the highest optical frequency at Γ, without any longitudinal shift, was typically 1.3% from the measured one (91 crystals) and the entropy at 298 K 1.2% (62), with nine in ten within about 6 and 4%, but one soft polar mode was 30% too low."}, "notes": ["The force constants are from frozen waves at 8 distinct wavevectors, on a superlattice that is at least 9 Å across.", "The LO–TO splitting is from Born charges and ε∞ found by perturbation theory with r²SCAN.", "The optical frequencies at Γ are without the shift of the longitudinal modes.", "On a superlattice under 10 Å across the displacements may be off by 5% or more, since it has few of the long waves on which they rest.", "The sums over the modes are given whether or not the crystal survives to each temperature, and leave out anharmonicity and thermal expansion.", "An instability between the calculated wavevectors could be missed, as could a weak one to a uniform strain.", "The Debye temperature is that of a Debye spectrum with the same mean frequency, and can lie far from the usual one, which rests on the sound waves.", "The dispersion's lines are in the reciprocal axes of the conventional cell, and run from Γ up to the wave that doubles the primitive cell. A point with * is interpolated, which is least sure for the lowest branches, and can make a real mode imaginary. At ζ = 0 the longitudinal modes have their shift for that direction. On a superlattice under 10 Å across, a low mode with * can be off by half or more, as one was in our test of HfVGe.", "Wavevectors q are in the reciprocal axes of the conventional cell.", "The values leave out spin–orbit coupling.", "The remaining notes are on the crystal's structure and ground state.", "The gap in r²SCAN+rVV10 is typically 20 to 30% too narrow, by our tests.", "With spin–orbit coupling a gap in r²SCAN+rVV10 is usually too narrow, so it needn't be nearer the real one than the gap without."], "values": {"has_imaginary_modes": false, "highest_frequency_cm-1": 185, "optical_frequencies_at_gamma_cm-1": [48, 48, 70, 72, 73, 92, 93, 94, 96, 98, 100, 100, 113, 116, 117, 125, 130, 132, 136, 159, 170], "highest_longitudinal_frequency_at_gamma_cm-1": 185, "frequencies_at_zone_boundary_cm-1": {"q = (1/2, 0, 1/2)": [34, 34, 40, 40, 50, 59, 72, 83, 91, 93, 93, 98, 100, 106, 113, 114, 121, 122, 125, 132, 138, 139, 152, 160], "q = (1/2, 1/2, 1/2)": [46, 48, 48, 51, 70, 73, 73, 74, 94, 95, 96, 96, 98, 100, 100, 115, 116, 117, 126, 135, 136, 137, 159, 168], "q = (0, 0, 1/2)": [48, 48, 53, 53, 59, 68, 68, 70, 72, 75, 81, 86, 99, 105, 114, 116, 124, 126, 128, 130, 132, 152, 152, 184], "q = (1/2, 0, 0)": [48, 50, 51, 52, 62, 66, 68, 69, 74, 79, 79, 84, 99, 105, 114, 120, 121, 122, 124, 129, 138, 149, 163, 179], "q = (0, 1/2, 0)": [50, 58, 59, 60, 68, 70, 72, 80, 93, 93, 95, 101, 105, 106, 108, 108, 115, 126, 126, 136, 136, 138, 140, 158], "q = (1/2, 1/2, 0)": [57, 60, 66, 69, 70, 71, 76, 77, 81, 81, 85, 90, 102, 109, 110, 119, 124, 127, 129, 129, 130, 132, 150, 155], "q = (0, 1/2, 1/2)": [58, 61, 64, 66, 71, 74, 76, 79, 81, 83, 85, 86, 101, 110, 112, 118, 119, 122, 126, 132, 140, 141, 144, 152]}, "dispersion_cm-1": {"(ζ, 0, 0)": {"ζ = 0": [0, 0, 0, 48, 48, 70, 72, 73, 92, 94, 95, 96, 98, 100, 100, 114, 116, 122, 125, 132, 135, 158, 164, 181], "ζ = 1/8*": [13, 13, 18, 49, 51, 70, 71, 73, 88, 91, 94, 94, 99, 103, 103, 114, 117, 123, 124, 132, 135, 158, 162, 181], "ζ = 1/4*": [27, 27, 37, 52, 58, 67, 67, 75, 80, 86, 90, 94, 96, 105, 108, 114, 119, 124, 124, 131, 134, 157, 161, 180], "ζ = 3/8*": [39, 39, 54, 55, 60, 61, 67, 72, 76, 83, 84, 86, 98, 105, 112, 117, 120, 123, 124, 130, 136, 152, 163, 179], "ζ = 1/2": [48, 50, 51, 52, 62, 66, 68, 69, 74, 79, 79, 84, 99, 105, 114, 120, 121, 122, 124, 129, 138, 149, 163, 179]}, "(0, ζ, 0)": {"ζ = 0": [0, 0, 0, 48, 49, 70, 72, 73, 93, 94, 96, 96, 98, 100, 100, 113, 116, 117, 129, 131, 136, 159, 170, 175], "ζ = 1/8*": [17, 24, 33, 53, 59, 70, 70, 73, 86, 86, 94, 95, 102, 103, 106, 112, 118, 118, 129, 131, 136, 156, 164, 174], "ζ = 1/4*": [32, 46, 61, 62, 67, 69, 72, 73, 76, 82, 89, 98, 105, 107, 107, 109, 118, 124, 128, 135, 136, 148, 151, 169], "ζ = 3/8*": [44, 61, 63, 64, 64, 69, 71, 81, 83, 84, 98, 100, 104, 107, 107, 110, 111, 127, 131, 133, 138, 138, 142, 162], "ζ = 1/2": [50, 58, 59, 60, 68, 70, 72, 80, 93, 93, 95, 101, 105, 106, 108, 108, 115, 126, 126, 136, 136, 138, 140, 158]}, "(0, 0, ζ)": {"ζ = 0": [0, 0, 0, 49, 49, 70, 72, 73, 92, 93, 94, 96, 98, 100, 100, 116, 117, 125, 128, 132, 135, 148, 162, 185], "ζ = 1/8*": [13, 14, 19, 49, 51, 69, 71, 73, 88, 90, 95, 95, 99, 103, 103, 115, 117, 125, 128, 132, 135, 149, 161, 185], "ζ = 1/4*": [26, 27, 37, 52, 58, 67, 67, 74, 80, 86, 90, 95, 97, 105, 108, 114, 120, 124, 129, 131, 134, 150, 158, 184], "ζ = 3/8*": [39, 39, 54, 56, 60, 61, 66, 72, 75, 83, 84, 88, 98, 105, 112, 115, 123, 124, 129, 130, 132, 151, 154, 184], "ζ = 1/2": [48, 48, 53, 53, 59, 68, 68, 70, 72, 75, 81, 86, 99, 105, 114, 116, 124, 126, 128, 130, 132, 152, 152, 184]}}, "density_of_states": {"bin_width_cm-1": 10, "percent_of_modes": [0, 0, 1, 2, 4, 8, 11, 8, 9, 8, 11, 8, 8, 11, 3, 4, 2, 1, 0]}, "mean_frequency_cm-1": 98, "mean_frequency_by_element_cm-1": {"Ba": 92, "Sr": 105, "Ca": 134, "Te": 88}, "debye_temperature_of_the_mean_frequency_K": 189, "widest_gap_cm-1": 0, "zero_point_energy_meV_per_atom": 18.3, "vibrational_free_energy_meV_per_atom": {"50 K": 17, "100 K": 10, "200 K": -20, "298 K": -62, "600 K": -235, "1000 K": -523}, "vibrational_entropy_J_per_K_mol_atoms": {"50 K": 8.0, "100 K": 20.2, "200 K": 35.9, "298 K": 45.5, "600 K": 62.8, "1000 K": 75.5}, "isochoric_heat_capacity_J_per_K_mol_atoms": {"50 K": 13.6, "100 K": 20.9, "200 K": 23.8, "298 K": 24.4, "600 K": 24.8, "1000 K": 24.9}, "isochoric_specific_heat_at_298_K_J_per_g_K": 0.226, "mean_on_site_force_constant_N_per_m": {"Ba": 77, "Sr": 63, "Ca": 44, "Te": 64}, "rms_displacement_along_one_axis_at_298_K_Å": {"Ba": 0.105, "Sr": 0.11, "Ca": 0.121, "Te": 0.108}, "rms_displacement_along_one_axis_at_0_K_Å": {"Ba": 0.04, "Sr": 0.046, "Ca": 0.059, "Te": 0.042}, "rms_displacement_by_axis_at_298_K_Å": {"Ba": {"a": 0.105, "b": 0.103, "c": 0.107}, "Sr": {"a": 0.111, "b": 0.109, "c": 0.112}, "Ca": {"a": 0.123, "b": 0.122, "c": 0.119}, "Te": {"a": 0.109, "b": 0.107, "c": 0.109}}}, "structure": {"cell": {"a": 8.187, "b": 4.727, "c": 8.194, "beta": 109.44}, "sites": [["Ba", "1a", 0, 0, 0], ["Sr", "1e", 0.5, 0.5, 0], ["Sr", "1g", 0.5, 0, 0.5], ["Ca", "1f", 0, 0.5, 0.5], ["Te", "2m", 0.2461, 0, 0.7374], ["Te", "2n", 0.2547, 0.5, 0.2632]], "relaxed_in": "r²SCAN+rVV10", "starting_structure": "a calculated one from the Alexandria database"}, "ground_state": {"method": "r²SCAN+rVV10", "program": "dft", "energy_above_hull_meV_per_atom": 29, "magnetic_order": "none"}, "notes_on_the_results": {"notes": ["The zone's boundary is listed only where a wave doubles the cell. The softest mode there has 51% of its kinetic energy on Te, 31% on Ba and 18% on Sr, and moves the atoms mostly along b.", "The spectrum has no gap wider than 6 cm⁻¹."]}, "run_times": {"this_property": ["r²SCAN+rVV10 single point (8 atoms, 96 k-points): 25 s on 4 vCPUs (AMD EPYC).", "r²SCAN+rVV10 single point, 77 runs: from 9 s (8 atoms, 96 k-points) to 35 s (16 atoms, 48 k-points) on 16 vCPUs, summing to 23 min.", "r²SCAN DFPT permittivity and Born charges with their ground state (8 atoms, 54 k-points, further k-points of its own for the field's response): 51 s on 16 vCPUs (AMD EPYC).", "phonopy, phonon spectrum and thermal properties from given force constants (8 atoms): 2 s on 4 vCPUs (AMD EPYC).", "phonopy, phonon density of states from given force constants (8 atoms): 1 s on 4 vCPUs (AMD EPYC).", "phonopy, phonon dispersion from given force constants (8 atoms): 2 s on 4 vCPUs (AMD EPYC).", "Together these used 6.4 vCPU-hours."]}}